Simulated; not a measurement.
{"step": "CH2C(CH2)C(CH2)CH2* → CH2C(CH)C(CH2)CH2* + H*", "face": "RuAl(100)", "about": "Part of a network of reactions for the thermal atomic layer deposition of RuAl on itself. The slab was cut from the crystal at rev-vdW-DF2's lattice (a = 2.993 Å), and is 8.8 Å thick, with its lowest 57% of atoms held and Al outermost. In rev-vdW-DF2 it had the lowest surface energy of 8 endings of 5 low-index faces that aren't polar, each in its smallest cell, at chemical potentials midway between those of the film's equilibria with its two neighbouring solids. In rev-vdW-DF2's tests of this slab with Cl, CO and an adatom, a finer k-mesh than the energies' moved an energy of adsorption by up to 0.02 eV (0.9%), a wider cell (where the site was the same) by 0.02 eV (0.9%), and more held layers by 0.02 eV (1.2%), where the percentages are of those energies' mean size.", "method": "Plane-wave PAW DFT in our DFT code. rev-vdW-DF2 made the structures and vibrations, from starts that learned potentials proposed, and r²SCAN+rVV10, optB88-vdW and RPBE are single points on those structures. optB88-vdW is close kin to rev-vdW-DF2, so their agreement shows little, and RPBE has no dispersion, so it binds large fragments too weakly. A star marks what is adsorbed. Each fragment is alone in its cell on a clean face, where a film that grows is crowded and rough. Energies are electronic, with no zero-point energy unless they say so. The slab is Al48Ru36, with its lowest 48 atoms held, in a cell of 1.07 nm² by 25 Å, with a dipole correction. Its k-mesh is 2×2 shifted for structures and 3×3 for energies, which are extrapolated from a Gaussian smearing of 0.2 eV. Each energy had a search for lower electronic states. rev-vdW-DF2's also tested for a magnet, and the other methods have spin only where it found one. Wavenumbers are with the slab held still, so by the reduced mass the stretch of a bond to one of its atoms is too low, by up to about half where that atom is much the lighter. Reactants and products are each at their lowest found, and apart, from runs that aren't among those timed here. Atoms count as bonded within 1.22 times the sum of their covalent radii plus 0.1 Å, and hollows of different stacking aren't told apart.", "search": "The learned potential PET-MAD began 18 scans and 40 guesses with the bonds half made, and refined the lowest, which it also tried at 24 other places. Another learned potential climbed from 32 copies of the lowest tops. DFT tried 1 of the lowest paths, and a lower one may exist. Moves between sites and conformers are taken to be faster than the step. One calculator jumped between all these structures, which is the likely cause of any warning on its trajectory's energy.", "known_errors": ["Against 15 barriers of small molecules on Ru, Rh, Ir and NiAl, derived from measurements (three are those of functionals that match molecular beams, one of them RPBE), the mean absolute error was 0.41 eV (46% of the mean size) in rev-vdW-DF2, 0.50 (55%) in r²SCAN+rVV10, 0.35 (39%) in optB88-vdW and 0.16 (18%) in RPBE. On average rev-vdW-DF2 put the 7 from the gas 0.56 eV (77%) too low, the 5 splittings on the surface 0.29 eV (31%) too low and the 3 recombinations 0.28 eV (22%) too high. In rev-vdW-DF2, 29 differences between them of over 0.2 eV (0.87 on average) were 58% off, and 86% had the right sign. So rev-vdW-DF2 missed our pass mark (0.2 eV and 25%, with differences under 50% off and 85% right in sign). RPBE met it. Trends between faces are barely tested. No measured case had a halogen, a precursor or a large ligand, or was on Mo or a silicide.", "A random 162 steps were searched again on PET-MAD alone, about three times as hard and from another seed. In rev-vdW-DF2 its top was over 0.1 eV lower (about 14% of a typical barrier) in 24, and that much higher in 11. Only 10 of the lower ones were converged saddles that lead to the products, and those were at most 0.5 eV lower.", "As a test of the program alone, VASP made r²SCAN+rVV10 single points on the same structures for 1099 steps of smaller fragments without spin. Its barriers differed from our DFT code's by a mean 0.004 eV (0.6% of their mean size), and by at most 0.03."], "outcome": "The top is a saddle that was converged on DFT's forces, with a negative curvature along its mode. DFT relaxations from its two sides gave the structures before and after it. Those could stop at 0.05 eV/Å, so either may be a shelf and no true minimum.", "top_above_the_reactants_eV": {"rev-vdW-DF2": 1.84, "r²SCAN+rVV10": 1.9, "optB88-vdW": 1.89, "RPBE": 1.95, "range": "0.11 eV, 6% of their mean size (0.06 eV without RPBE)"}, "reaction_energy_eV": {"rev-vdW-DF2": 1.34, "r²SCAN+rVV10": 1.56, "optB88-vdW": 1.24, "RPBE": 1.3, "range": "0.32 eV, 24% of their mean size (0.32 eV without RPBE)", "signs": "agree"}, "rates": {"about": "By transition-state theory, at kT/h over the highest in free energy of the top and the two sides, with no tunnelling, diffusion or count of equivalent paths. Where two fragments meet, a constant is per site, and is to be multiplied by both coverages. The adsorbate's atoms vibrate harmonically on a rigid slab, with imaginary modes and those under 50 cm⁻¹ raised to that, which understates the entropy of what is loosely bound.", "°C": [200, 300, 400], "forward": {"rev-vdW-DF2_zero_point_change_to_the_top_eV": -0.18, "rev-vdW-DF2_prefactor_over_the_top_at_300_°C_per_s": "4.7e+12", "log10_rate_constant_per_s": {"rev-vdW-DF2": [-5.1, -1.9, 0.3], "r²SCAN+rVV10": [-5.7, -2.5, -0.2], "optB88-vdW": [-5.6, -2.4, -0.1], "RPBE": [-6.3, -2.9, -0.6], "range": [1.2, 1.0, 0.9], "range_without_RPBE": [0.6, 0.6, 0.5]}}, "backward": {"rev-vdW-DF2_zero_point_change_to_the_top_eV": -0.04, "rev-vdW-DF2_prefactor_over_the_top_at_300_°C_per_s": "5.1e+12", "log10_rate_constant_per_s": {"rev-vdW-DF2": [7.9, 8.7, 9.3], "r²SCAN+rVV10": [9.6, 10.1, 10.5], "optB88-vdW": [6.2, 7.4, 8.2], "RPBE": [6.2, 7.4, 8.2], "range": [3.4, 2.7, 2.3], "range_without_RPBE": [3.4, 2.7, 2.3]}}}, "in_rev-vdW-DF2": {"apart": {"CH2C(CH2)C(CH2)CH2*": "C to 1 Al (×4)", "CH2C(CH)C(CH2)CH2*": "C to 1 Al (×4)", "H*": "H to 1 Al"}, "along_the_path": {"before": {"eV_against_the_top_on_the_structures_mesh": -1.85, "parting_C12–H13_Å": 1.1, "bonded": "C to 1 Al (×4)"}, "top": {"eV_against_the_top_on_the_structures_mesh": 0.0, "parting_C12–H13_Å": 1.5, "bonded": "C to 1 Al (×5); H to 1 Al and 1 Ru"}, "after": {"eV_against_the_top_on_the_structures_mesh": -0.46, "parting_C12–H13_Å": 2.43, "bonded": "C to 1 Al (×4); H to 1 Ru"}}, "at_the_top": {"bonds_to_the_slab_Å": {"C1–Al(s)": [2.12], "C5–Al(s)": [2.1], "C8–Al(s)": [2.52], "C9–Al(s)": [2.13], "C12–Al(s)": [1.97], "H13–Al(s)": [1.94], "H13–Ru(s)": [1.95]}, "own_bonds_Å": {"C1–C4": 1.44, "C4–C5": 1.45, "C4–C8": 1.46, "C8–C9": 1.45, "C8–C12": 1.45}, "bader_charge_e": -2.52, "bader_charges_e": {"C1": -0.51, "C4": -0.04, "C5": -0.54, "C8": -0.07, "C9": -0.5, "C12": -0.69}, "work_function_eV": {"clean": 3.36, "with_it": 3.89}, "d_band_centre_of_the_bonded_atoms_when_clean_eV": -1.24, "largest_move_of_a_slab_atom_Å": 0.25, "wavenumbers_cm-1": "1119i 124 135 168 282 342 344 355 391 430 462 524 562 633 661 674 676 725 794 818 834 896 954 983 1000 1007 1079 1132 1181 1238 1293 1326 1409 1418 1441 2935 2972 2979 2995 3041 3055 3072", "structure_Å": "C1 0.00 0.00 2.31; H2 -0.76 0.70 2.68; H3 -0.17 -1.02 2.66; C4 1.35 0.49 2.33; C5 1.57 1.93 2.27; H6 0.76 2.50 2.74; H7 2.55 2.26 2.61; C8 2.47 -0.44 2.29; C9 2.25 -1.87 2.34; H10 3.14 -2.46 2.61; H11 1.34 -2.26 2.83; C12 3.80 -0.01 1.93; H13 4.13 -0.94 0.81; H14 4.62 -0.45 2.53; Al(s) -0.19 -0.12 0.20; Al(s) 1.48 2.33 0.21; Al(s) 2.19 -1.85 0.22; Al(s) 3.95 0.88 0.19; Ru(s) 4.33 -1.35 -1.09"}}, "run_times": ["a search for a fragment's poses with the learned potential PET-MAD (98 atoms): 723 s on 16 vCPUs (AMD EPYC).", "a search for a step's saddles with the learned potential PET-MAD (98 atoms): 1,010 s on 16 vCPUs (AMD EPYC).", "rev-vdW-DF2 search for a saddle and its ends in our DFT code, with the learned potential PET-MAD choosing the steps (98 atoms): 476 s on 16 vCPUs (AMD EPYC).", "rev-vdW-DF2 relaxation of a slab in our DFT code (84 atoms): 28 s on 16 vCPUs (AMD EPYC).", "rev-vdW-DF2 single point on a slab in our DFT code, with a search for lower electronic states, 3 runs (84 to 98 atoms): 19 to 308 s each on 16 vCPUs (AMD EPYC).", "r²SCAN+rVV10 single point on a slab in our DFT code, with a search for lower electronic states, 2 runs (84 to 98 atoms): 89 to 162 s each on 16 vCPUs (AMD EPYC).", "optB88-vdW single point on a slab in our DFT code, with a search for lower electronic states, 2 runs (84 to 98 atoms): 42 to 57 s each on 16 vCPUs (AMD EPYC).", "RPBE single point on a slab in our DFT code, with a search for lower electronic states, 2 runs (84 to 98 atoms): 21 to 29 s each on 16 vCPUs (AMD EPYC).", "searches for saddles and their ends with a learned potential, and not DFT (98 atoms): 8 s on one shared H100.", "rev-vdW-DF2 force constants of an adsorbate by finite differences in our DFT code, 3 runs (98 atoms): 391 to 514 s each on 16 vCPUs (AMD EPYC)."]}